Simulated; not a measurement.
{"formula": "CsKB2Br8", "space_group": "P-3", "property": "electric field gradients and quadrupole couplings", "method": {"name": "r²SCAN+rVV10", "program": "dft", "known_error": "In our tests on 74 crystals, 83 quadrupole couplings of various elements lay typically 10% from the measured ones, and within 25% four times in five, though small ones can be far off."}, "notes": ["The gradients are for atoms at rest. Vzz is the tensor's principal value of largest size. A coupling is the size of eQVzz/h, for the isotope's tabulated quadrupole moment Q (Stone, IAEA, INDC(NDS)-0833, 2021). A site's number counts its element's sites in the structure's order.", "The remaining notes are on the crystal's structure and ground state.", "The gap of a halide in r²SCAN+rVV10 is typically 25 to 35% too narrow, by our tests."], "values": {"sites": {"Cs": {"Vzz_1e21_V_per_m2": 3.29, "asymmetry": 0.0, "isotope": "133Cs", "quadrupole_coupling_size_MHz": 0.273, "highest_NQR_line_MHz": 0.059}, "K": {"Vzz_1e21_V_per_m2": -0.38, "asymmetry": 0.0, "isotope": "39K", "quadrupole_coupling_size_MHz": 0.556, "highest_NQR_line_MHz": 0.278}, "B": {"Vzz_1e21_V_per_m2": -0.125, "asymmetry": 0.0, "isotope": "11B", "quadrupole_coupling_size_MHz": 0.123, "highest_NQR_line_MHz": 0.061}, "Br1": {"Vzz_1e21_V_per_m2": 47.9, "asymmetry": 0.0, "Vzz_axis": "along c (towards a neighbouring B)", "isotope": "79Br", "quadrupole_coupling_size_MHz": 358, "highest_NQR_line_MHz": 179}, "Br2": {"Vzz_1e21_V_per_m2": 46.4, "asymmetry": 0.06, "Vzz_axis": "towards a neighbouring B", "isotope": "79Br", "quadrupole_coupling_size_MHz": 347, "highest_NQR_line_MHz": 173}}}, "structure": {"cell": {"a": 6.569, "c": 10.022}, "sites": [["Cs", "1a", 0, 0, 0], ["K", "1b", 0, 0, 0.5], ["B", "2d", "1/3", "2/3", 0.2299], ["Br", "2d", "1/3", "2/3", 0.0289], ["Br", "6g", 0.0213, 0.4, 0.296]], "relaxed_in": "r²SCAN+rVV10", "starting_structure": "a calculated one from the Alexandria database"}, "ground_state": {"method": "r²SCAN+rVV10", "program": "dft", "energy_above_hull_meV_per_atom": 9, "magnetic_order": "none"}, "notes_on_the_results": {"notes": ["By Löwdin's projections, Br1's p orbital along the axis of Vzz holds 1.40 electrons, and the two across it 1.88 each on average; Br2's p orbital along the axis of Vzz holds 1.42 electrons, and the two across it 1.91 each on average. These counts move charge from anions to cations, so they compare only between sites with like neighbours, and to about 0.03 electron. In our tests such counts followed large changes of a gradient, but not always those of about 10%."]}, "run_times": {"this_property": ["r²SCAN+rVV10 single point with electric field gradients (12 atoms, 150 k-points): 7 s on 16 vCPUs (Intel Xeon).", "r²SCAN+rVV10 single point (12 atoms, 150 k-points): 11 s on 16 vCPUs (Intel Xeon).", "Together these used 4.8 vCPU-minutes."]}}